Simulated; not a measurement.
{"formula": "TiNb3C2As2", "space_group": "P3m1", "property": "orbital make-up of the electronic states", "method": {"name": "r²SCAN, with Löwdin's projections of the states", "program": "our DFT code", "known_error": "In our tests on 61 crystals, our DFT code and VASP agreed within 0.05 eV on a centre and 1 point on a share nine times in ten, but another choice of orbitals often changes a share by 10 to 60% of itself, and typically moves a centre by 0.1 eV, or by 0.3 for an early metal's d and 0.7 for a metal's p."}, "notes": ["Our DFT code projects the states on free atoms' orbitals, made orthogonal by Löwdin's method, and our own script averages over energy, so counts and shares are approximate.", "A shell's centre is the mean energy of the middle 80% of its filled states, over all its element's atoms, and its marks are the means around their 10% and 90% points. Its count includes its share of the bonds, so a formally empty shell has one too.", "Energies are from the Fermi level, and states are counted down to −17 eV. A shell may have gaps between its marks, so its centre is a mean and needn't be a level. Weight in a distant band can pull a mark far out, and the centre too.", "Densities of states are of both spins, and are converged to about 5%, except beside narrow peaks and in dips. Those at the Fermi level are averaged over about 0.1 eV, so beside a steep edge they take in its tail.", "The rest of the states lies in shells that aren't named, such as most elements' outer s, or in no orbital, as between the atoms. Most metals' empty p shells aren't projected on, so their neighbours' counts and shares take in part of that weight."], "structure": {"cell": {"a": 3.31, "c": 11.867}, "sites": [["Ti", "1a", 0, 0, 0], ["Nb", "1a", 0, 0, 0.3067], ["Nb", "1b", "1/3", "2/3", 0.4991], ["Nb", "1b", "1/3", "2/3", 0.8115], ["C", "1c", "2/3", "1/3", 0.4032], ["C", "1c", "2/3", "1/3", 0.9099], ["As", "1a", 0, 0, 0.6558], ["As", "1b", "1/3", "2/3", 0.1515]], "relaxed_in": "r²SCAN", "starting_structure": "a calculated one from the Open Quantum Materials Database"}, "values": {"filled_shells": {"Ti 3d": {"electrons_per_atom": 2.8, "centre_eV": -2.86, "lower_mark_eV": -7.4, "upper_mark_eV": -0.7}, "Nb 4d": {"electrons_per_atom": 4.1, "centre_eV": -3.69, "lower_mark_eV": null, "upper_mark_eV": -1.0}, "C 2p": {"electrons_per_atom": 3.2, "centre_eV": -4.4, "lower_mark_eV": -6.0, "upper_mark_eV": -2.7}, "As 4s": {"electrons_per_atom": 1.5, "centre_eV": -11.82, "lower_mark_eV": -13.1, "upper_mark_eV": -8.7}, "As 4p": {"electrons_per_atom": 3.6, "centre_eV": -3.91, "lower_mark_eV": -6.2, "upper_mark_eV": -1.4}}, "states_at_the_fermi_level_per_eV_per_atom": 0.26, "mean_states_per_eV_per_atom_in_ranges_from_the_fermi_level": {"−1.5 to 0 eV": 0.35, "−0.3 to 0 eV": 0.23, "0 to 0.3 eV": 0.35, "0 to 1.5 eV": 0.49}, "shares_at_the_fermi_level_percent": {"Nb 4d": 59, "Ti 3d": 22, "As 4p": 10, "C 2p": 6, "As 4s": 1, "the rest": 2}, "states_at_the_fermi_level_per_eV_per_atom_of_its_element": {"Ti 3d": 0.46, "Nb 4d": 0.41, "C 2p": 0.057, "As 4s": 0.01, "As 4p": 0.11}}, "ground_state": {"method": "r²SCAN", "program": "our DFT code", "energy_above_hull_meV_per_atom": 6, "magnetic_order": "none"}, "notes_on_the_results": {"notes": ["Part of Nb 4d lies far down, among the s bands, which pull its lower mark down to −9.0 eV, so that isn't given as a value.", "Within 1.5 eV of the Fermi level the density of states, per eV and atom and averaged over about 0.1 eV, is highest (0.88) at the upper end of that range. Within 1.5 eV of the Fermi level it is lowest (0.15) at −0.60 eV."]}, "run_times": {"this_property": ["Our DFT code, r²SCAN single point with density of states (8 atoms, 432 k-points, 3,174-point k-mesh for the density of states): 24 s on 16 vCPUs (AMD EPYC)."]}}